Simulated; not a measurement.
{"formula": "AgHg2AlS4", "space_group": "I-42m", "property": "point defect", "of": {"defect": "Sr on Ag's site"}, "method": {"name": "r²SCAN supercell at one k-point, searched from several starting structures in PBEsol, corrected for its size, and set against HSE06's band edges", "program": "VASP 6.6.1, with our DFT code for the band edges and the permittivity, and pydefect 0.10.1 for the correction", "known_error": "Twenty donors' levels were 0.15 eV from measured ones on average, but the seven deeper than 0.1 eV were 0.4 off and the worst 1.4; formation energies were 0.5 eV off for Schottky and Frenkel pairs, nearly all in halides, and a like calculation of neutral oxygen vacancies was 0.8 eV off."}, "notes": ["Charges from +1 to −1 were calculated, in a supercell of 48 atoms whose images lie 10.8 Å apart. There, at one mean-value k-point, away from Γ, VASP relaxed eight defect structures with PBEsol, and then, with r²SCAN, the best at each charge that the defect held. A relaxation stops, often at its first step in the second functional, once it is predicted to gain under 4 meV more in the first or 8 meV in the second, and that gain is counted. One that runs out of steps may have up to 50 meV left. The size correction (after Kumagai and Oba) uses a static permittivity of 12.3 to 17.8 by axis.", "Only the nearest neighbours are listed, so longer bonds may be left out.", "The remaining notes are on the crystal's structure and ground state.", "r²SCAN puts Cu's and Ag's filled d levels too high, so such a compound's gap is typically 0.6 to 1.1 eV too narrow, and can close."], "caution": "Some of these results are doubtful; see the notes after them.", "values": {"host_band_gap_eV": 1.57, "stable_charges": [1, 0], "transition_levels": [{"charges": "+1/0", "above_valence_band_eV": 1.56, "below_conduction_band_eV": 0.01, "kind": "shallow donor"}], "formation_energy_with_fermi_level_at_valence_band_top_eV": {"+1": -0.21, "0": 1.34}, "formation_energy_with_fermi_level_in_mid_gap_eV": 0.57, "growth_for_these_energies": {"favours_the_defect": "most", "chemical_potentials_from_elements_at_0_K_eV": {"Sr": -4.61, "Ag": 0.0}, "in_equilibrium_with": ["the phases into which the crystal would decompose, in its place", "elemental Ag", "solid AgAlS₂ from the Materials Project", "solid SrAl₂S₄ from the Materials Project"]}}, "structure": {"cell": {"a": 5.837, "c": 11.056}, "sites": [["Ag", "2a", 0, 0, 0], ["Hg", "4d", 0, 0.5, 0.25], ["Al", "2b", 0, 0, 0.5], ["S", "8i", 0.2283, 0.2283, 0.3865]], "relaxed_in": "r²SCAN", "starting_structure": "a calculated one, made by putting other elements into a structure from the Materials Project or the Crystallography Open Database and relaxing it with the learned potential PET-OMat"}, "ground_state": {"method": "r²SCAN", "program": "our DFT code", "energy_above_hull_meV_per_atom": 22, "magnetic_order": "none"}, "notes_on_the_results": {"notes": ["Aligned by the mean electrostatic potential, HSE06's valence-band top lies 0.49 eV below r²SCAN's, and its conduction-band bottom 0.21 eV above r²SCAN's, whose gap is 0.86 eV with the supercell's settings. These values leave out spin–orbit coupling, which narrows the ground state's gap by 0.03 eV. Unless it is said below, a deep level stays put while those edges move, so its depth changes by that edge's shift.", "The level (+1/0) is shallow: no deeper state of its electron was found by a search that began in PBEsol, and a hydrogen-like model with a calculated band mass of 0.16 free-electron masses binds it by under 0.01 eV.", "At a charge of +1, it has 4 S at 2.84 Å, where Ag had 4 S at 2.57 Å.", "These energies put the crystal 22 meV per atom above its competing phases of other formulas, which is within the functional's error, so it is taken as level with them, which narrows the chemical potentials' range or fixes them.", "At a charge of −1 the extra electrons spread widely from each of the search's usual starting structures that settled in PBEsol, whose conduction band lies too low. So three distorted starting structures were relaxed again at a k-point where that band lies 0.63 eV higher. The lowest structure that kept those electrons localised wasn't the best at that charge back at the usual k-point. A DX centre isn't ruled out.", "With the Fermi level less than 0.21 eV above the valence-band top its energy is below zero, so it would form until it had pushed the Fermi level back."]}, "run_times": {"this_property": ["Our DFT code, HSE06 single point with band energies (8 atoms, 75 k-points, bands at 2 k-points): 39 s on 16 vCPUs (AMD EPYC).", "Our DFT code, r²SCAN single point with band energies (8 atoms, 5×5×5 k-mesh, bands at 4 k-points): 10 s on 4 vCPUs (AMD EPYC).", "Our DFT code, r²SCAN DFPT Γ-point phonons, permittivity and Born charges with their ground state (8 atoms, 147 k-points, 8×8×8 k-mesh for the density and further k-points of its own for the field's response): 38 s on 16 vCPUs (AMD EPYC).", "Our DFT code, r²SCAN DFPT Γ-point phonons with their ground state (8 atoms, 432 k-points): 45 s on 16 vCPUs (AMD EPYC).", "pydefect, finite-size charge corrections, 8 runs: 2 to 3 s each on 4 vCPUs, summing to 17 s.", "Its runs, timed or not, include those on the perfect crystal, and any on an element, but not those behind its hull of competing phases."]}}